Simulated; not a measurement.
{"formula": "WMoTe2Se2", "space_group": "P-6m2", "property": "orbital make-up of the electronic states", "method": {"name": "r²SCAN+rVV10, with Löwdin's projections of the states", "program": "our DFT code", "known_error": "In our tests on 61 crystals, our DFT code and VASP agreed within 0.05 eV on a centre and 1 point on a share nine times in ten, but another choice of orbitals often changes a share by 10 to 60% of itself, and typically moves a centre by 0.1 eV, or by 0.3 for an early metal's d and 0.7 for a metal's p."}, "notes": ["Our DFT code projects the states on free atoms' orbitals, made orthogonal by Löwdin's method, and our own script averages over energy, so counts and shares are approximate.", "A shell's centre is the mean energy of the middle 80% of its filled states, over all its element's atoms, and its marks are the means around their 10% and 90% points. Its count includes its share of the bonds, so a formally empty shell has one too.", "Energies are from the valence-band top, and states are counted down to −17 eV. A shell may have gaps between its marks, so its centre is a mean and needn't be a level. Weight in a distant band can pull a mark far out, and the centre too.", "The shares of the highest filled and the lowest empty state are means over any states that are degenerate with them. Those within 0.3 eV can differ, since a flatter band nearby can outweigh that state.", "The rest of the states lies in shells that aren't named, such as most elements' outer s, or in no orbital, as between the atoms. Most metals' empty p shells aren't projected on, so their neighbours' counts and shares take in part of that weight.", "These states are calculated without spin–orbit coupling, which would split Se 4p, Te 5p and W 5d.", "The remaining notes are on the crystal's structure and ground state.", "Without spin–orbit coupling, a narrow gap in r²SCAN+rVV10 of a compound of Sb, Te, Hg or Tl can be too wide as well as too narrow.", "With spin–orbit coupling a gap in r²SCAN+rVV10 is usually too narrow, so it needn't be nearer the real one than the gap without."], "values": {"filled_shells": {"W 5d": {"electrons_per_atom": 4.9, "centre_eV": -3.25, "lower_mark_eV": null, "upper_mark_eV": -1.0}, "Mo 4d": {"electrons_per_atom": 5.5, "centre_eV": -2.23, "lower_mark_eV": -6.3, "upper_mark_eV": -0.4}, "Te 5s": {"electrons_per_atom": 1.8, "centre_eV": -11.26, "lower_mark_eV": -12.6, "upper_mark_eV": -6.4}, "Te 5p": {"electrons_per_atom": 4.0, "centre_eV": -3.09, "lower_mark_eV": -5.5, "upper_mark_eV": -0.7}, "Se 4p": {"electrons_per_atom": 4.3, "centre_eV": -3.87, "lower_mark_eV": -6.1, "upper_mark_eV": -1.8}}, "shares_within_0.3_eV_of_the_valence_band_top_percent": {"Mo 4d": 47, "Te 5p": 41, "W 5d": 5, "Se 4p": 2, "the rest": 4}, "shares_within_0.3_eV_of_the_conduction_band_bottom_percent": {"W 5d": 67, "Mo 4d": 11, "Se 4p": 8, "Te 5p": 6, "Te 5s": 1, "the rest": 9}, "shares_of_the_highest_filled_state_percent": {"Mo 4d": 80, "Te 5p": 14, "W 5d": 2, "Se 4p": 1, "the rest": 3}, "shares_of_the_lowest_empty_state_percent": {"W 5d": 84, "Se 4p": 5, "the rest": 11}}, "structure": {"cell": {"a": 3.412, "c": 13.708}, "sites": [["W", "1a", 0, 0, 0], ["Mo", "1d", "1/3", "2/3", 0.5], ["Te", "2g", 0, 0, 0.3655], ["Se", "2h", "1/3", "2/3", 0.1187]], "relaxed_in": "r²SCAN+rVV10", "starting_structure": "a calculated one from the Alexandria database"}, "ground_state": {"method": "r²SCAN+rVV10", "program": "our DFT code", "energy_above_hull_meV_per_atom": 35, "magnetic_order": "none"}, "notes_on_the_results": {"notes": ["Part of W 5d lies far down, among the s bands, which pull its lower mark down to −8.0 eV, so that isn't given as a value."]}, "run_times": {"this_property": ["Our DFT code, r²SCAN+rVV10 single point with density of states (6 atoms, 300 k-points, 1,444-point k-mesh for the density of states): 16 s on 16 vCPUs (AMD EPYC)."]}}